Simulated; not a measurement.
{"formula": "TlGeI2Br", "space_group": "I4cm", "property": "relaxed structure and formation energy", "method": {"name": "r²SCAN+rVV10", "program": "our DFT code"}, "notes": ["A learned potential took the relaxation's first steps, and DFT finished it. No distortion of lower symmetry was looked for, except any that an order of spins or orbitals brings, so the crystal may be unstable against one.", "The values with spin–orbit coupling rest on a further run, with no atom moved. All the others leave it out. In our tests on six compounds, our DFT code and VASP differed by 0.01 eV per atom on average in the coupling's effect on the formation energy.", "The hull is built from a list of measured and predicted phases of these elements, in the same method. Most of those were relaxed by a learned potential and then loosely by DFT, which in a few left the potential's cell as it was.", "Without spin–orbit coupling, which lowers free atoms of Tl, Pb, Bi and Po, the cohesive energy is too high.", "Our list of phases has no other structure of this formula, so none was compared.", "Without spin–orbit coupling, the gap in r²SCAN+rVV10 of a halide of Tl or Pb is typically about 10% too narrow.", "With spin–orbit coupling a gap in r²SCAN+rVV10 is usually too narrow, so it needn't be nearer the real one than the gap without."], "values": {"formation_energy_eV_per_atom": -0.516, "energy_above_hull_meV_per_atom": 55, "cohesive_energy_eV_per_atom": 2.68, "band_gap_eV": 0.98, "gap_is_direct": true, "least_direct_gap_eV": 0.98, "density_g_per_cm3": 5.54, "volume_Å3_per_atom": 36.62, "magnetic_order": "none", "formation_energy_with_spin_orbit_eV_per_atom": -0.472, "band_gap_with_spin_orbit_eV": 0.84, "least_direct_gap_with_spin_orbit_eV": 0.84, "dimensions_of_bonding": 3, "is_polar": true, "nearest_neighbours_Å": {"Ge–Br": 2.49, "Ge–I": 2.95, "Tl–I": 3.55}, "neighbours": {"Tl": "4 I (2 at 3.55 and 2 at 3.56 Å) [TlI₄, with angles of 76, 77 and 128°]", "Ge": "2 Br at 2.49 and 3.09 Å and 4 I at 2.95 Å", "I": "2 Ge at 2.95 Å (152° apart) and 2 Tl at 3.55 and 3.56 Å", "Br": "2 Ge at 2.49 and 3.09 Å (180° apart)"}, "lowest_mixture_of_other_formulas": [{"formula": "Tl4GeI6", "space_group": "P4/mnc", "share_of_atoms": 0.367, "formation_energy_eV_per_atom": -0.622, "structure_is_from": "the Materials Project"}, {"formula": "TlGeBr3", "space_group": "P2_12_12_1", "share_of_atoms": 0.333, "formation_energy_eV_per_atom": -0.75, "structure_is_by_analogy": true}, {"formula": "GeI2", "space_group": "R-3m", "share_of_atoms": 0.3, "formation_energy_eV_per_atom": -0.307, "structure_is_from": "the Materials Project"}], "energy_above_that_mixture_meV_per_atom": 55}, "structure": {"cell": {"a": 8.098, "c": 11.17}, "sites": [["Tl", "4b", 0.5, 0, 0], ["Ge", "4a", 0, 0, 0.2277], ["I", "8c", 0.1921, 0.6921, 0.2498], ["Br", "4a", 0, 0, 0.0046]], "relaxed_in": "r²SCAN+rVV10", "before_relaxation": {"source": "a calculated one from the Alexandria database", "space_group": "I4cm", "cell": {"a": 8.255, "c": 11.439}, "sites": [["Tl", "4b", 0.5, 0, 0], ["Ge", "4a", 0, 0, 0.2284], ["I", "8c", 0.1887, 0.6887, 0.2498], ["Br", "4a", 0, 0, 0.008]]}}, "notes_on_the_results": {"notes": ["Through its 4 I, Tl shares edges with 2 Tl, and corners with 8 Ge. Through its 4 I and 2 Br, Ge shares corners with 8 Tl and 6 Ge (Ge–Br/I–Ge 152 to 180°).", "The formation energy is relative to hcp Tl, diamond Ge, solid I₂ and solid Br₂.", "No moments survive from a start with parallel spins.", "The band gap is direct, at Γ."], "on_the_method": {"known_error": "On compounds with a large volume per atom in our tests, it missed measured formation enthalpies by 0.06 eV per atom and volumes by 1.7% on average. Its competing phases and elements may have used any of our builds. Put on one zero, their energies agreed within 0.13 meV per atom in nine of ten, but about one magnetic run in fifty ended in another state."}}, "run_times": {"relaxation_and_ground_state": ["The learned potential PET-MAD, first guess at the structure, which DFT may not use (10 atoms): 12 s on 4 vCPUs (AMD EPYC).", "Our DFT code, r²SCAN+rVV10 single point, 2 runs (10 atoms): 15 s (3×3×3 k-mesh, spin-polarised) and 19 s (45 k-points) on 4 vCPUs (Intel Xeon).", "Our DFT code, r²SCAN+rVV10 relaxation (10 atoms, 3×3×3 k-mesh, 7 steps): 32 s on 4 vCPUs (Intel Xeon).", "Our DFT code, r²SCAN+rVV10 relaxation (10 atoms, 5×5×5 k-mesh, 5 steps): 12 s on 16 vCPUs (Intel Xeon).", "Our DFT code, r²SCAN+rVV10 single point with band energies (10 atoms, 75 k-points, bands at 59 k-points): 21 s on 16 vCPUs (Intel Xeon).", "Our DFT code, r²SCAN+rVV10 single point with band energies (10 atoms, 75 k-points, bands at 3 k-points): 15 s on 4 vCPUs (Intel Xeon).", "Our DFT code, r²SCAN+rVV10+SOC single point with band energies, 2 runs (10 atoms, 45 k-points): 15 s (bands at 7 k-points) and 20 s (with a search for the band edges over many further k-points) on 16 vCPUs (Intel Xeon).", "Together these used 24 vCPU-minutes."]}}